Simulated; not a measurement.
{"formula": "Mg6GaGe2", "space_group": "Immm", "property": "Bader charges", "method": {"name": "r²SCAN, with Bader's analysis of the density", "program": "our DFT code", "known_error": "In our tests on over 100 crystals, our DFT code's and VASP's mean charges of an element differed by 0.01 e in the median, and by about 0.3 e at most, in perchlorates, where our DFT code's match a calculation with all the electrons."}, "notes": ["A Bader charge is not an oxidation state: in a salt it's usually smaller, and in an alloy it also counts how the atoms share the space.", "Our own script averages the atoms' charges, and gives any maximum of the density on a bond between two like atoms of a non-metal or metalloid to those atoms.", "Electrons between the atoms, as in an electride, count as an atom's unless the density has a maximum there."], "structure": {"cell": {"a": 4.481, "b": 6.429, "c": 13.632}, "sites": [["Mg", "4g", 0, 0.2531, 0], ["Mg", "8l", 0, 0.2515, 0.3341], ["Ga", "2b", 0, 0.5, 0.5], ["Ge", "4j", 0.5, 0, 0.3327]], "relaxed_in": "r²SCAN", "starting_structure": "a calculated one, made by putting other elements into a structure from the Materials Project or the Crystallography Open Database and relaxing it with the learned potential PET-OMat"}, "values": {"mean_charges_e": {"Mg": 1.51, "Ga": -3.1, "Ge": -2.99}, "mean_basin_volumes_Å3": {"Mg": 7.7, "Ga": 51.1, "Ge": 49.7}}, "ground_state": {"method": "r²SCAN", "program": "our DFT code", "energy_above_hull_meV_per_atom": 31, "magnetic_order": "none"}, "run_times": {"this_property": ["Our DFT code, r²SCAN single point with Bader charges (9 atoms, 480 k-points): 25 s on 4 vCPUs (AMD EPYC)."]}}